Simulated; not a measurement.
{"material": "amorphous LaNbO₄ on 4H-SiC", "family": "amorphous insulators on GaN and silicon carbide", "design": {"channel": "4H-SiC", "host": "La", "guest": "Nb", "share": 0.5, "nitrogen": 0}, "what": "one cell of amorphous LaNbO₄", "formula": "La16Nb16O64", "method": "Quenched from the melt with the learned potential PET-MAD, which also gave the vibrations, and relaxed with its cell in r²SCAN (our DFT code). The gap with vibrations is from one snapshot, so its difference from the gap at rest is noisy. A gap is at Γ. It passes over one filled level for every 20 anions, and up to as many empty ones that are spread over fewer than ten atoms. The number of empty levels that are passed over is 2 in r²SCAN, 2 in HSE06, and in dielectric-dependent PBE0 2 at rest and 1 in the snapshot. So those four gaps may not all end on the same level. With 1 empty level passed over in each, and the same filled ones, the gaps would be 3.79, 4.80, 5.48 and 5.19 eV. Our DFT code is version 0.2.0, and VASP is version 6.6.1, in our patched build r10. PET-MAD gives forces in two ways, as the gradient of its energy and by a quicker direct prediction, which needn't agree with it. This cell was quenched with the gradient, and the glasses in the method's own check against measurements with the direct forces. The optical permittivity is from r²SCAN in VASP.", "check_against_measurements": {"summary": "Barriers for holes were compared with 18 photoemission values from three groups, mostly of simple oxides on GaN. A change of insulator within one group's values was 0.63 eV off, against 1.03 eV for predicting no change, but among the metal oxides alone it was hardly better than predicting no change. Barriers for electrons failed the same check (1.6 eV off, no better than no change), and oxynitrides, the interface's own dipole and the other properties are unchecked.", "properties": {"barrier for holes": {"bar": "missed, with an error in a change of 0.63 eV, where 0.5 was allowed and predicting no change gives 1.03", "least_change_taken_as_resolved": "0.65 eV"}}, "failed": {"barrier for electrons": "an error in a change of 1.63 eV, against a bar of 0.50 and 1.60 for predicting no change"}}, "known_limit": "Against 12 measured cases on GaN and SiC, ten of this method's conduction edges were within about 0.8 eV, as often high as low. MgO's was about 3 eV too low, and that of an oxide of Al and Ti 1.5 eV too high. So a change in the barrier for electrons between insulators was no better than predicting none.", "caveats": ["By our own rule, a cell is partly crystallised if its cations' strongest Bragg peak is over half a perfect crystal's. Glassy ones have 0.15 to 0.4 of it, and some lie between.", "The hybrid's gaps of these glasses can miss those of real films by about 2 eV either way. Silica's is 9.9 eV against a measured 8.9 (Afanas'ev and Stesmans, 2000), and MgO's barriers on GaN are 2.3 eV for holes and 0.1 for electrons, against a measured 1.2 and 2.8 (Supardan and colleagues, 2019)."], "quench_ps": 14.1, "partly_crystallised": false, "density_g_cm3": 5.271, "optical_permittivity_zz": 4.171, "gap_ev": {"r2scan": 3.906, "hse06": 4.944, "dielectric_dependent_pbe0": 5.622, "dielectric_dependent_pbe0_with_vibrations": 5.186}, "cations": {"La": {"anions_around": 7.5, "median_bond_angstrom": 2.503}, "Nb": {"anions_around": 5.25, "median_bond_angstrom": 1.929}}, "largest_force_left_ev_angstrom": 0.033, "structure_from_learned_potential": {"lattice_angstrom": [[11.499, 0.0, 0.0], [0.0, 11.499, 0.0], [0.0, 0.0, 11.499]], "sites_fractional": [["O", 0.8717, 0.7855, 0.0511], ["Nb", 0.204, 0.7769, 0.6993], ["O", 0.7122, 0.4911, 0.9914], ["O", 0.9731, 0.1972, 0.1112], ["Nb", 0.278, 0.0129, 0.249], ["Nb", 0.342, 0.3212, 0.0374], ["O", 0.4769, 0.3267, 0.5581], ["O", 0.807, 0.1265, 0.308], ["O", 0.4383, 0.1568, 0.6876], ["O", 0.1681, 0.8991, 0.8321], ["La", 0.6159, 0.8386, 0.7318], ["O", 0.4824, 0.5749, 0.2528], ["Nb", 0.0094, 0.8338, 0.1106], ["O", 0.6403, 0.7068, 0.084], ["Nb", 0.5806, 0.189, 0.5893], ["La", 0.319, 0.8635, 0.9731], ["La", 0.3224, 0.3335, 0.7117], ["O", 0.6913, 0.3298, 0.2112], ["La", 0.1696, 0.3142, 0.2842], ["O", 0.6194, 0.2132, 0.4215], ["O", 0.7885, 0.0176, 0.0886], ["La", 0.6111, 0.0204, 0.3229], ["O", 0.0753, 0.8846, 0.6409], ["O", 0.137, 0.4103, 0.8051], ["O", 0.9854, 0.2893, 0.6422], ["O", 0.9984, 0.2895, 0.3991], ["O", 0.2726, 0.6914, 0.8239], ["O", 0.2249, 0.9537, 0.3925], ["O", 0.0166, 0.7225, 0.2457], ["O", 0.8404, 0.5253, 0.2792], ["La", 0.5297, 0.1016, 0.8853], ["O", 0.3211, 0.4753, 0.001], ["O", 0.8744, 0.7581, 0.4454], ["O", 0.518, 0.3665, 0.0342], ["O", 0.1673, 0.1158, 0.6594], ["O", 0.1566, 0.4627, 0.5786], ["O", 0.4937, 0.8007, 0.3102], ["O", 0.8288, 0.7586, 0.7101], ["Nb", 0.0619, 0.1988, 0.5221], ["Nb", 0.6812, 0.8661, 0.0731], ["La", 0.7915, 0.3397, 0.4032], ["La", 0.3393, 0.037, 0.5424], ["O", 0.2163, 0.2098, 0.4655], ["O", 0.8852, 0.4354, 0.7977], ["O", 0.9232, 0.049, 0.7603], ["Nb", 0.3848, 0.7074, 0.2406], ["O", 0.706, 0.3061, 0.6169], ["Nb", 0.1234, 0.1327, 0.04], ["Nb", 0.8964, 0.073, 0.189], ["O", 0.4698, 0.9214, 0.8434], ["O", 0.3673, 0.231, 0.9058], ["O", 0.6226, 0.6464, 0.7985], ["O", 0.9769, 0.9391, 0.2522], ["O", 0.2663, 0.671, 0.3496], ["O", 0.1623, 0.6958, 0.5576], ["Nb", 0.0764, 0.0161, 0.7506], ["La", 0.6656, 0.6658, 0.306], ["O", 0.2974, 0.4407, 0.384], ["O", 0.0364, 0.6177, 0.7707], ["O", 0.036, 0.9846, 0.0462], ["La", 0.5057, 0.5725, 0.9504], ["O", 0.715, 0.8606, 0.2437], ["O", 0.8913, 0.5278, 0.5769], ["O", 0.7096, 0.227, 0.9523], ["O", 0.0996, 0.4907, 0.2165], ["O", 0.1483, 0.1137, 0.2302], ["La", 0.584, 0.4973, 0.6327], ["O", 0.6586, 0.1121, 0.726], ["O", 0.3678, 0.2872, 0.1942], ["O", 0.2743, 0.0588, 0.0622], ["O", 0.1769, 0.2944, 0.0594], ["O", 0.3815, 0.6959, 0.0715], ["O", 0.1094, 0.1329, 0.8824], ["Nb", 0.676, 0.3487, 0.0532], ["O", 0.4093, 0.0745, 0.3178], ["La", 0.4905, 0.3721, 0.3459], ["O", 0.5487, 0.0293, 0.5246], ["Nb", 0.8261, 0.6774, 0.5727], ["O", 0.4626, 0.4462, 0.7857], ["O", 0.1257, 0.7568, 0.0321], ["O", 0.7064, 0.8571, 0.9062], ["O", 0.3904, 0.5668, 0.5701], ["Nb", 0.2574, 0.5611, 0.4883], ["La", 0.0511, 0.8558, 0.4331], ["Nb", 0.9688, 0.5728, 0.1962], ["La", 0.8265, 0.23, 0.7713], ["O", 0.9539, 0.5619, 0.0361], ["La", 0.8168, 0.6501, 0.8939], ["O", 0.3278, 0.8537, 0.6411], ["O", 0.2887, 0.8631, 0.1864], ["O", 0.5513, 0.9608, 0.0835], ["O", 0.643, 0.4778, 0.4237], ["La", 0.1496, 0.5669, 0.9435], ["O", 0.9982, 0.0586, 0.4939], ["Nb", 0.017, 0.4657, 0.7067], ["O", 0.6664, 0.6843, 0.5472]]}, "structure_after_r2scan": {"lattice_angstrom": [[11.278, 0.345, -0.383], [0.345, 11.754, -0.19], [-0.383, -0.19, 11.273]], "sites_fractional": [["O", 0.8352, 0.7844, 0.0407], ["Nb", 0.27, 0.7828, 0.6832], ["O", 0.7026, 0.4902, 0.0167], ["O", 0.9519, 0.2084, 0.1159], ["Nb", 0.2747, 0.0125, 0.2433], ["Nb", 0.3301, 0.3109, 0.0315], ["O", 0.4814, 0.3314, 0.5508], ["O", 0.8238, 0.129, 0.3443], ["O", 0.4482, 0.1597, 0.6703], ["O", 0.184, 0.8859, 0.8205], ["La", 0.604, 0.809, 0.7531], ["O", 0.4844, 0.5778, 0.2403], ["Nb", 0.9758, 0.8461, 0.0999], ["O", 0.5626, 0.7631, 0.9901], ["Nb", 0.5883, 0.1931, 0.5789], ["La", 0.3472, 0.8667, 0.9759], ["La", 0.3256, 0.3333, 0.6941], ["O", 0.7159, 0.3211, 0.219], ["La", 0.1623, 0.3179, 0.2804], ["O", 0.6202, 0.2201, 0.411], ["O", 0.7579, 0.0339, 0.1325], ["La", 0.6211, 0.0337, 0.3112], ["O", 0.1893, 0.9221, 0.6112], ["O", 0.1462, 0.426, 0.7984], ["O", 0.9793, 0.2866, 0.6291], ["O", 0.0037, 0.2813, 0.392], ["O", 0.316, 0.6924, 0.8201], ["O", 0.231, 0.9501, 0.3808], ["O", 0.0107, 0.7391, 0.24], ["O", 0.8205, 0.5679, 0.2621], ["La", 0.5438, 0.0985, 0.8705], ["O", 0.3042, 0.4633, 0.0016], ["O", 0.9074, 0.7627, 0.5073], ["O", 0.515, 0.352, 0.0524], ["O", 0.1842, 0.1407, 0.6713], ["O", 0.1463, 0.4564, 0.567], ["O", 0.4762, 0.7868, 0.3312], ["O", 0.8137, 0.7551, 0.7599], ["Nb", 0.0804, 0.1929, 0.5165], ["Nb", 0.6538, 0.88, 0.0589], ["La", 0.8026, 0.3419, 0.4292], ["La", 0.3625, 0.0174, 0.5411], ["O", 0.2314, 0.2091, 0.4615], ["O", 0.891, 0.4125, 0.8105], ["O", 0.9565, 0.0183, 0.7029], ["Nb", 0.3671, 0.7029, 0.2429], ["O", 0.7162, 0.3047, 0.6183], ["Nb", 0.0943, 0.1334, 0.0421], ["Nb", 0.8927, 0.0881, 0.2082], ["O", 0.4417, 0.9394, 0.8133], ["O", 0.3618, 0.2221, 0.8994], ["O", 0.6312, 0.6154, 0.8073], ["O", 0.9701, 0.9438, 0.2543], ["O", 0.2523, 0.6699, 0.3491], ["O", 0.1725, 0.6995, 0.5742], ["Nb", 0.1104, 0.0204, 0.7446], ["La", 0.6529, 0.669, 0.347], ["O", 0.3013, 0.4382, 0.374], ["O", 0.9901, 0.6065, 0.7578], ["O", 0.9909, 0.9975, 0.0444], ["La", 0.4916, 0.5599, 0.9523], ["O", 0.6848, 0.8441, 0.2261], ["O", 0.8798, 0.5136, 0.5756], ["O", 0.7214, 0.2324, 0.9467], ["O", 0.0734, 0.507, 0.3196], ["O", 0.132, 0.1155, 0.2284], ["La", 0.5882, 0.4906, 0.6377], ["O", 0.676, 0.1198, 0.7172], ["O", 0.3595, 0.2731, 0.1916], ["O", 0.2434, 0.0452, 0.0561], ["O", 0.1624, 0.2831, 0.0543], ["O", 0.3385, 0.6786, 0.0681], ["O", 0.0678, 0.1336, 0.8749], ["Nb", 0.6802, 0.3427, 0.0606], ["O", 0.4095, 0.0678, 0.3154], ["La", 0.4955, 0.3767, 0.3285], ["O", 0.5686, 0.0358, 0.5116], ["Nb", 0.8529, 0.6757, 0.6192], ["O", 0.4686, 0.4345, 0.7907], ["O", 0.0931, 0.7769, 0.0186], ["O", 0.684, 0.9361, 0.9062], ["O", 0.3741, 0.5517, 0.5756], ["Nb", 0.2392, 0.5494, 0.4809], ["La", 0.0655, 0.855, 0.4329], ["Nb", 0.9702, 0.5871, 0.2188], ["La", 0.8458, 0.206, 0.7752], ["O", 0.9933, 0.5514, 0.0582], ["La", 0.8253, 0.6028, 0.9065], ["O", 0.4068, 0.8079, 0.6142], ["O", 0.3005, 0.8624, 0.1808], ["O", 0.5248, 0.9855, 0.0798], ["O", 0.6408, 0.4812, 0.4295], ["La", 0.1634, 0.6015, 0.9289], ["O", 0.0293, 0.0552, 0.4793], ["Nb", 0.005, 0.4442, 0.7038], ["O", 0.6887, 0.6828, 0.5672]]}, "run_times": ["r²SCAN and HSE06 on the channel's crystal in our DFT code (8 atoms): 8 s on 16 vCPUs (Intel Xeon).", "melt and quench of the insulator on the channel with PET-MAD, 10 runs (270 atoms): 565 to 1,582 s each on 16 vCPUs (AMD EPYC, Intel Xeon).", "r²SCAN relaxation of the stack in our DFT code, 10 runs (366 atoms): 284 to 599 s each on 16 vCPUs (AMD EPYC, Intel Xeon).", "melt, quench and vibrations of the glass with PET-MAD, on its energy's gradient, 6 runs (96 atoms): 1,839 to 2,223 s each on 4 vCPUs (Intel Xeon).", "r²SCAN relaxation of the glass in our DFT code, 6 runs (96 atoms): 202 to 1,079 s each on 16 vCPUs (AMD EPYC, Intel Xeon).", "levels of the glass in our DFT code, once with HSE06 and twice with dielectric-dependent PBE0, 6 runs (96 atoms): 278 to 300 s each on 16 vCPUs (AMD EPYC)."]}